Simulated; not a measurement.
{"formula": "La6PdAu2", "space_group": "P2_1/c", "property": "Bader charges", "method": {"name": "r²SCAN, with Bader's analysis of the density", "program": "our DFT code", "known_error": "In our tests on over 100 crystals, our DFT code's and VASP's mean charges of an element differed by 0.01 e in the median, and by about 0.3 e at most, in perchlorates, where our DFT code's match a calculation with all the electrons."}, "notes": ["Sites are numbered by element in the order of the structure's list, and are given only where an element's atoms differ by 0.05 e or more.", "A Bader charge is not an oxidation state: in a salt it's usually smaller, and in an alloy it also counts how the atoms share the space.", "Our own script averages the atoms' charges, and gives any maximum of the density on a bond between two like atoms of a non-metal or metalloid to those atoms.", "Electrons between the atoms, as in an electride, count as an atom's unless the density has a maximum there.", "The values leave out spin–orbit coupling."], "caution": "The crystal's structure or ground state is in some doubt; see the notes after the results.", "structure": {"cell": {"a": 7.046, "b": 7.674, "c": 12.508, "beta": 120.19}, "sites": [["La", "4e", 0.1069, 0.0359, 0.2604], ["La", "4e", 0.2404, 0.6677, 0.0659], ["La", "4e", 0.3956, 0.194, 0.0684], ["Pd", "2a", 0, 0, 0], ["Au", "4e", 0.3308, 0.1129, 0.7717]], "relaxed_in": "r²SCAN", "starting_structure": "a calculated one from the Alexandria database"}, "values": {"mean_charges_e": {"La": 0.93, "Pd": -1.62, "Au": -1.98}, "charges_of_unlike_sites_e": {"La1": 0.95, "La2": 0.81, "La3": 1.03}, "mean_basin_volumes_Å3": {"La": 30.9, "Pd": 30.6, "Au": 38.0}}, "ground_state": {"method": "r²SCAN", "program": "our DFT code", "energy_above_hull_meV_per_atom": 70, "magnetic_order": "ferromagnetic", "kind_of_order_is_decided_in_this_method": false}, "notes_on_the_results": {"notes": ["The remaining notes are on the crystal's structure and ground state.", "The magnetic order is undecided, since a rougher run with opposed spins, which are slight within the atomic spheres, ended near or below parallel spins and wasn't followed up. DFT often gives a metal weak moments that the real one lacks, so this one's may not be real."]}, "run_times": {"this_property": ["Our DFT code, r²SCAN single point with Bader charges, 2 runs (18 atoms, 168 k-points, spin-polarised): 3.7 to 12 min each on 16 vCPUs (Intel Xeon)."]}}